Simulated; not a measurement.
{"formula": "CaMg7Zn5", "space_group": "Imm2", "property": "electric field gradients and quadrupole couplings", "method": {"name": "r²SCAN", "program": "dft", "known_error": "In our tests on 74 crystals, 83 quadrupole couplings of various elements lay typically 10% from the measured ones, and within 25% four times in five, though small ones can be far off."}, "caution": "Some of these results are doubtful; see the notes after them.", "structure": {"cell": {"a": 5.404, "b": 9.592, "c": 9.722}, "sites": [["Ca", "2a", 0, 0, 0], ["Mg", "2a", 0, 0, 0.3393], ["Mg", "2a", 0, 0, 0.6442], ["Mg", "2b", 0, 0.5, 0.2705], ["Mg", "4d", 0, 0.295, 0.4964], ["Mg", "4d", 0, 0.3481, 0.9892], ["Zn", "2b", 0, 0.5, 0.7111], ["Zn", "8e", 0.2495, 0.2561, 0.7434]], "relaxed_in": "r²SCAN", "starting_structure": "a calculated one from the Alexandria database"}, "values": {"sites": null}, "ground_state": {"method": "r²SCAN", "program": "dft", "energy_above_hull_meV_per_atom": 10, "magnetic_order": "none"}, "notes_on_the_results": {"notes": ["The gradients are for atoms at rest. Vzz is the tensor's principal value of largest size, in 10²¹ V/m², and η its asymmetry. C_Q is the size of eQVzz/h, for ⁶⁷Zn, which has spin 5/2 and Q = +122 mb (Stone, IAEA, INDC(NDS)-0833, 2021). A site's number counts its element's sites in the structure's order. None is given as a value, since a gradient at Zn didn't settle.", "At Zn1, Vzz = +2.12 along c and η = 0.11, so ⁶⁷Zn has C_Q = 6.27 MHz and its highest NQR line at 1.87 MHz.", "The gradient at Zn2 didn't settle, since its Vzz of about +0.67 changes by 0.24 on a coarser mesh of k-points.", "Vzz at other sites: Ca −0.85, Mg1 +0.27 (with η = 0.86, so of unsure sign), Mg2 +0.21, Mg3 +0.54, Mg4 +0.68, Mg5 −0.17 (with η = 0.81, so of unsure sign).", "At another element's site that isn't called unsure, a coarser mesh of k-points may change the gradient by up to a quarter, or by 0.04 × 10²¹ V/m² where it is small."]}, "run_times": {"this_property": ["r²SCAN single point with electric field gradients, 2 runs (13 atoms): 9 s (360 k-points) and 30 s (768 k-points) on 16 vCPUs (AMD EPYC)."]}}